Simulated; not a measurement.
{"material": "amorphous B₇₄H₂₆ at 1.725 g/cm³", "family": "covalent amorphous films", "design": {"base": "B", "second": "H", "second_percent": 26, "third": null, "third_percent": 0, "fourth": null, "fourth_percent": 0, "packing": 81}, "nominal_atomic_percent": {"B": 74.0, "H": 26.0}, "method": "One cell of this glass, which learned potentials quenched from the melt and DFT then relaxed. One cell's values scatter about the glass's. Springs hindered gas molecules from forming while it was hot, and where there is Si they also hinder any O from bonding to C or H. The density is an input. So fast a quench leaves far more dangling bonds than a real film has, and the composition may really crystallise or unmix. VASP then calculated the cells in r²SCAN+rVV10 at one k-point, without spin. A cell counts as relaxed if no force is over 0.15 eV/Å. A learned potential proposes how the ions follow a strain or a field, and directions in which it slides are pinned. That can leave one cell's modulus a fifth too high. The moduli are Voigt's averages, an upper bound. Neighbours are counted within 0.4 Å of the sum of their covalent radii but not across four-membered rings, and their means are over the atoms other than hydrogen. The mean bond length averages each kind of bond's median, and leaves out bonds to hydrogen. The formation energy is from the elements' crystals and molecules, whose runs had their own cutoff and k-meshes, with no correction. The electrons' responses are plain r²SCAN's. The spectrum is of independent electrons on a finer mesh, with the empty bands raised by HSE06's shift. The index is at 633 nm, from ε∞ in a finite field, with that spectrum's dispersion. A defect's absorption can pull a cell's index below √ε∞.", "check_against_measurements": {"summary": "Against measurements on deposited films, at their measured densities, this method's mean error, and its root-mean-square error in a change, were: Young's modulus 15% high and 31% (9 cases, and 4 with no value); index 31% high and 76% (10 cases, and 7 with no value); dielectric constant κ 4% low and 23% (13 cases, and 1 with no value). Over amorphous materials of all sorts, they were 1% high and 2% for 50 bond lengths, and 1% high and 13% for 53 coordination numbers. The index did no better than predicting no change. No formation energy or thermal conductivity was compared.", "properties": {"Young's modulus": {"bar": "missed, with an error in a change of 31%, against a bar of 22% and 143% for predicting no change", "least_change_taken_as_resolved": "37%"}, "dielectric constant κ": {"bar": "missed, with an error in a change of 23%, against a bar of 15% and 40% for predicting no change", "least_change_taken_as_resolved": "27%"}, "mean bond length": {"bar": "missed, with an error in a change of 2.7% among films, against a bar of 2% and 22% for predicting no change", "least_change_taken_as_resolved": "4%"}, "mean coordination number": {"bar": "missed, with an error in a change of 13% (15% among films), against a bar of 10% and 69% for predicting no change", "least_change_taken_as_resolved": "17%"}}, "failed": {"refractive index": "an error in a change of 76%, against a bar of 3.5% and 18% for predicting no change"}}, "caution": "Some of these results are doubtful; see the notes after them.", "atoms_in_the_cell": {"B": 90, "H": 32}, "density_g_per_cm3": 1.725, "youngs_modulus_gpa": 136.193, "mean_coordination": 6.033, "mean_bond_length_angstrom": 1.785, "formation_energy_ev_per_atom": 0.065, "pressure_gpa": 0.654, "bulk_modulus_gpa": 75.326, "shear_modulus_gpa": 56.811, "failures": [], "structure_from_the_learned_potential": {"cubic_cell_side_angstrom": 9.891, "positions_angstrom": {"B": [[2.007, 0.899, 3.283], [6.708, 0.588, 0.01], [8.182, 2.892, 5.454], [0.723, 8.482, 4.524], [3.139, 0.218, 6.038], [1.791, 9.533, 0.479], [3.278, 0.499, 9.885], [9.359, 0.979, 7.195], [0.835, 1.716, 2.308], [0.82, 0.131, 7.691], [8.884, 5.78, 8.35], [9.164, 7.957, 3.487], [7.756, 4.667, 9.176], [6.459, 6.582, 2.435], [9.196, 0.994, 1.749], [8.651, 1.469, 9.878], [5.042, 6.51, 1.354], [1.857, 0.82, 8.984], [0.284, 4.79, 7.602], [3.496, 1.652, 2.82], [8.351, 3.006, 8.977], [8.38, 9.678, 0.529], [7.852, 0.244, 4.919], [6.358, 8.878, 7.039], [4.992, 3.989, 2.485], [4.065, 1.594, 1.128], [3.006, 7.656, 8.584], [4.923, 1.582, 3.904], [9.509, 4.383, 9.194], [0.744, 1.724, 4.302], [5.912, 8.066, 1.617], [3.314, 0.585, 7.955], [8.798, 5.582, 6.534], [2.032, 9.068, 3.478], [4.912, 8.112, 7.508], [9.307, 0.294, 8.802], [7.819, 8.987, 3.623], [5.818, 6.7, 4.039], [4.056, 6.561, 4.1], [8.458, 4.545, 5.041], [3.554, 6.499, 2.41], [7.132, 5.441, 5.68], [1.751, 0.198, 4.889], [1.652, 7.884, 9.62], [7.959, 0.896, 3.202], [7.274, 5.507, 7.541], [6.434, 0.571, 7.774], [5.867, 1.616, 1.133], [4.888, 1.416, 8.133], [3.562, 3.165, 1.913], [5.886, 9.135, 8.728], [6.788, 3.844, 5.018], [3.474, 8.091, 3.253], [9.758, 0.362, 5.502], [9.847, 3.14, 7.964], [9.259, 3.842, 6.448], [4.947, 0.742, 2.394], [9.04, 9.208, 2.17], [4.083, 7.965, 1.589], [5.642, 1.635, 6.637], [6.705, 2.865, 6.443], [0.775, 9.164, 9.07], [4.736, 0.815, 5.436], [6.413, 1.595, 2.836], [7.092, 3.754, 7.869], [3.301, 8.839, 7.263], [4.874, 8.127, 4.375], [4.129, 9.121, 8.792], [0.611, 1.723, 8.537], [5.025, 5.667, 2.89], [6.075, 4.449, 6.589], [3.882, 1.7, 6.727], [9.213, 2.18, 3.038], [5.887, 3.115, 3.699], [8.823, 1.636, 4.592], [6.408, 3.119, 1.971], [1.064, 0.008, 1.983], [0.704, 8.319, 2.643], [1.541, 8.224, 7.791], [4.04, 3.113, 3.653], [4.996, 3.176, 0.931], [4.918, 8.939, 2.783], [7.934, 1.139, 8.228], [8.888, 8.737, 5.01], [3.22, 8.575, 0.275], [6.772, 8.825, 0.363], [6.404, 0.281, 5.919], [6.379, 8.169, 3.306], [4.817, 8.93, 5.889], [8.298, 2.574, 7.21]], "H": [[3.47, 6.054, 5.005], [6.586, 6.371, 7.954], [0.253, 4.455, 0.3], [2.577, 5.917, 2.067], [5.008, 3.84, 9.836], [3.413, 3.614, 4.53], [4.927, 4.639, 6.807], [8.962, 6.797, 3.384], [8.961, 3.306, 2.808], [2.617, 3.796, 1.575], [7.486, 6.057, 2.163], [7.41, 3.689, 1.708], [1.016, 7.34, 2.064], [7.113, 5.062, 0.186], [3.32, 2.748, 6.641], [9.124, 4.843, 4.116], [1.147, 2.706, 4.865], [1.261, 2.571, 1.618], [7.255, 8.128, 6.922], [9.049, 6.874, 8.765], [5.032, 6.948, 7.6], [3.291, 6.511, 8.486], [8.604, 8.022, 5.891], [5.074, 6.004, 0.278], [6.847, 8.071, 9.235], [1.368, 5.195, 7.358], [1.128, 7.583, 5.185], [6.691, 6.508, 5.117], [9.381, 6.507, 6.09], [4.95, 2.277, 8.921], [1.226, 6.895, 0.217], [0.939, 7.493, 7.096]]}}, "structure_relaxed_by_dft": {"cubic_cell_side_angstrom": 9.891, "positions_angstrom": {"B": [[1.964, 0.938, 3.314], [6.574, 0.308, 0.335], [8.138, 2.914, 5.47], [0.686, 8.523, 4.551], [3.142, 0.308, 6.05], [1.709, 9.565, 0.362], [3.213, 0.54, 0.05], [9.35, 0.818, 7.21], [0.775, 1.74, 2.261], [1.921, 9.755, 7.285], [8.937, 5.793, 8.275], [9.152, 7.96, 3.503], [7.796, 4.696, 9.152], [6.419, 6.572, 2.483], [9.157, 0.992, 1.739], [8.809, 1.457, 9.848], [4.968, 6.451, 1.408], [1.865, 0.89, 8.932], [0.315, 4.766, 7.546], [3.41, 1.71, 2.79], [8.331, 3.012, 8.927], [8.332, 9.74, 0.579], [7.822, 0.227, 4.941], [6.335, 8.853, 7.052], [4.982, 3.998, 2.332], [4.021, 1.59, 1.135], [3.091, 7.573, 8.699], [4.852, 1.664, 3.928], [9.536, 4.392, 9.139], [0.662, 1.715, 4.385], [5.84, 8.031, 1.627], [3.295, 0.65, 7.998], [8.87, 5.598, 6.475], [1.996, 9.098, 3.525], [4.934, 8.117, 7.639], [9.269, 0.256, 8.796], [7.787, 8.993, 3.643], [5.801, 6.705, 4.104], [4.008, 6.59, 4.162], [8.46, 4.554, 5.022], [3.479, 6.5, 2.468], [7.167, 5.513, 5.666], [1.587, 0.224, 4.905], [1.608, 7.979, 9.505], [7.9, 0.905, 3.261], [7.301, 5.579, 7.519], [6.5, 0.552, 7.663], [5.81, 1.551, 1.194], [4.978, 1.187, 8.196], [3.521, 3.177, 1.803], [5.798, 9.347, 8.725], [6.756, 3.901, 5.012], [3.42, 8.097, 3.291], [9.649, 0.378, 5.559], [9.828, 3.126, 7.905], [9.295, 3.822, 6.393], [4.861, 0.755, 2.432], [9.033, 9.21, 2.147], [4.016, 7.964, 1.613], [5.673, 1.654, 6.641], [6.641, 2.948, 6.462], [0.857, 9.315, 8.682], [4.703, 0.926, 5.428], [6.37, 1.61, 2.856], [7.062, 3.825, 7.874], [3.346, 8.796, 7.27], [4.847, 8.132, 4.408], [4.116, 9.191, 8.835], [0.464, 1.707, 8.709], [4.962, 5.664, 2.988], [6.084, 4.556, 6.588], [3.974, 1.753, 6.804], [9.186, 2.162, 3.084], [5.87, 3.203, 3.663], [8.757, 1.634, 4.632], [6.394, 3.091, 1.903], [1.002, 0.012, 1.925], [0.68, 8.318, 2.619], [1.705, 8.081, 7.729], [3.973, 3.21, 3.559], [4.986, 3.1, 0.84], [4.883, 8.959, 2.804], [7.949, 1.128, 8.13], [8.832, 8.72, 5.032], [3.183, 8.598, 0.285], [6.836, 8.604, 0.315], [6.355, 0.241, 5.926], [6.346, 8.161, 3.311], [4.817, 8.945, 5.902], [8.252, 2.59, 7.206]], "H": [[3.424, 6.075, 5.064], [6.708, 6.478, 7.983], [0.287, 4.475, 0.243], [2.507, 5.896, 2.162], [5.023, 3.694, 9.695], [3.345, 3.75, 4.408], [4.949, 4.845, 6.789], [8.972, 6.796, 3.412], [8.957, 3.304, 2.893], [2.603, 3.805, 1.404], [7.441, 6.032, 2.216], [7.426, 3.576, 1.589], [1.032, 7.372, 2.019], [7.19, 5.156, 0.162], [3.406, 2.802, 6.811], [9.103, 4.858, 4.079], [1.063, 2.709, 4.941], [1.185, 2.585, 1.556], [7.209, 8.073, 6.983], [9.131, 6.897, 8.653], [5.044, 6.959, 7.762], [3.396, 6.434, 8.714], [8.56, 7.964, 5.88], [5.002, 5.922, 0.347], [7.381, 7.77, 9.55], [1.403, 5.178, 7.323], [1.08, 7.601, 5.188], [6.744, 6.614, 5.152], [9.491, 6.492, 6.032], [5.037, 2.018, 8.993], [1.06, 7.045, 0.086], [1.172, 7.314, 7.02]]}}, "notes_on_the_results": {"known_limit": "A later test found that the cells of amorphous B₇₄H₂₆ at 1.725 g/cm³ (a packing of 81) have partly unmixed. On average, B is 93% of the atoms in a cell's richer half and 51% in the other, where a random mix would give about 81% and 68%. The means over the cells may therefore depend on their size, and needn't be a uniform film's. "}, "run_times": ["melt and quenches on learned NEPs in LAMMPS, and an anneal on PET-MAD-S 1.6, 6 runs (120 to 122 atoms): 3,674 to 7,812 s each on 4 vCPUs (AMD EPYC, Intel Xeon).", "r²SCAN+rVV10 relaxation in VASP, 4 runs (120 to 122 atoms): 479 to 1,017 s each on 16 vCPUs (AMD EPYC).", "r²SCAN response to a field in VASP (120 atoms): 1,106 s on 16 vCPUs (Intel Xeon).", "a step, with no result: 2,817 s on 16 vCPUs (AMD EPYC).", "r²SCAN+rVV10 force constants in VASP (120 atoms): 530 s on 16 vCPUs (AMD EPYC).", "r²SCAN+rVV10 elastic constants in VASP, 4 runs (120 to 122 atoms): 621 to 978 s each on 16 vCPUs (AMD EPYC, Intel Xeon).", "HSE06 levels in VASP, 2 runs (120 atoms): 51 to 62 s each on 16 vCPUs (AMD EPYC).", "r²SCAN optical spectrum in VASP, 2 runs (120 atoms): 244 to 284 s each on 16 vCPUs (AMD EPYC).", "r²SCAN response to a field in VASP, with no result: 149 s on 16 vCPUs (AMD EPYC)."]}